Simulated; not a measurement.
{"formula": "NaInCr2O8·2H2O", "space_group": "C2/m", "property": "Bader charges", "method": {"name": "r²SCAN, with Bader's analysis of the density", "program": "our DFT code", "known_error": "In our tests on over 100 crystals, our DFT code's and VASP's mean charges of an element differed by 0.01 e in the median, and by about 0.3 e at most, in perchlorates, where our DFT code's match a calculation with all the electrons."}, "notes": ["Sites are numbered by element in the order of the structure's list, and are given only where an element's atoms differ by 0.05 e or more.", "A Bader charge is not an oxidation state: in a salt it's usually smaller, and in an alloy it also counts how the atoms share the space.", "Our own script averages the atoms' charges, and gives any maximum of the density on a bond between two like atoms of a non-metal or metalloid to those atoms.", "The remaining notes are on the crystal's structure and ground state.", "In a chromate or an alkali metal's vanadate, the gap in r²SCAN can be too wide, as four were by 15 to 23% in our tests."], "structure": {"cell": {"a": 10.773, "b": 5.608, "c": 7.323, "beta": 112.5}, "sites": [["Na", "2a", 0, 0, 0], ["In", "2c", 0, 0, 0.5], ["Cr", "4i", 0.386, 0, 0.1765], ["O", "4i", 0.2104, 0, 0.5601], ["O", "4i", 0.251, 0, 0.2222], ["O", "4i", 0.3483, 0, 0.943], ["O", "8j", 0.0232, 0.2547, 0.7278], ["H", "4i", 0.2456, 0, 0.4548], ["H", "4i", 0.2796, 0, 0.6944]], "relaxed_in": "r²SCAN", "starting_structure": "a measured one from the Crystallography Open Database"}, "values": {"mean_charges_e": {"Na": 0.92, "In": 2.11, "Cr": 2.21, "O": -1.01, "H": 0.66}, "charges_of_unlike_sites_e": {"O1": -1.27, "O2": -0.87, "O3": -0.84, "O4": -1.04}, "mean_basin_volumes_Å3": {"Na": 9.4, "In": 11.4, "Cr": 7.1, "O": 16.3, "H": 1.5}}, "ground_state": {"method": "r²SCAN", "program": "our DFT code", "energy_above_hull_meV_per_atom": 0, "magnetic_order": "none"}, "run_times": {"this_property": ["Our DFT code, r²SCAN single point with Bader charges (18 atoms, 200 k-points): 8 s on 16 vCPUs (AMD EPYC)."]}}